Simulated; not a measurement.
{"formula": "Ca12Ag6Al", "space_group": "Im-3", "property": "plasma frequency and Fermi velocity", "method": {"name": "r²SCAN", "program": "The DFT code and BoltzTraP2 26.3.1", "known_error": "In our tests on 28 metals, its plasma frequencies missed the measured ones by 13% in the median and were mostly too high, most of all in the magnets Fe and FeSn, at 1.7 and 2.6 times the measured."}, "notes": ["BoltzTraP2 interpolated the bands from 396 irreducible k-points. The sums over the Fermi surface are at 300 K, without spin–orbit coupling. The plasma frequency is Drude's, unscreened. All electrons are taken to have one mean free path λ, which isn't calculated. Correlations that make electrons heavier are left out."], "values": {"plasma_frequency_eV": 2.29, "rms_fermi_velocity_1e5_m_per_s": 2.88, "resistivity_times_mean_free_path_1e-16_ohm_m2": 29.5}, "structure": {"cell": {"a": 10.496}, "sites": [["Ca", "24g", 0, 0.1811, 0.2904], ["Ag", "12e", 0.1302, 0, 0.5], ["Al", "2a", 0, 0, 0]], "relaxed_in": "r²SCAN", "starting_structure": "a calculated one from the Alexandria database"}, "ground_state": {"method": "r²SCAN", "program": "dft", "energy_above_hull_meV_per_atom": 52, "magnetic_order": "none"}, "notes_on_the_results": {"notes": ["On their own k-mesh, these sums have 0.74 states per eV and atom at the Fermi level."]}, "run_times": {"this_property": ["r²SCAN single point with band energies, 7 runs (19 atoms, 5×5×5 k-mesh): from 12 s (bands at 11 k-points) to 2.1 min (bands at 320 k-points) on 16 vCPUs, summing to 6.1 min.", "BoltzTraP2, band interpolation and Boltzmann transport, 4 runs (19 atoms): from 3 s (10 bands, 11 irreducible k-points) to 7 s (11 bands, 396 irreducible k-points) on 4 vCPUs (AMD EPYC), summing to 17 s.", "Together these used 98 vCPU-minutes."]}}